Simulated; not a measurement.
{"formula": "Ta3SnB2", "space_group": "P6_3/mmc", "property": "optical response and colour of a metal", "method": {"name": "r²SCAN", "program": "dft", "known_error": "In our tests on 21 metals, its reflectance near 633 nm missed the measured one by 4 percentage points in the median, but by 19 to 28 in copper, TiN and AuAl₂, and in an earlier test by 38 in VN."}, "notes": ["The spectrum is that of independent particles, without local fields or spin–orbit coupling. The free electrons' damping isn't calculated, but taken as 0.1 eV. The transitions between bands are smeared by 0.1 eV, and their lifetimes, which would smooth peaks and dips, are left out.", "A reflectance is a flat surface's at normal incidence, and the colour is that of its mirror reflection in daylight. They and ε are means over polarisations. The film is free-standing and has that mean ε, and the sunlight is AM1.5G. The sphere is far smaller than the wavelength, and a value for a range is a mean over photon energy.", "The lowest plasmon is taken as the first energy at which ε₁ rises through zero with an ε₂ under 2, or under 5 if that zero is sharp. The strongest peak of energy loss can lie far higher. Over 8 eV ε₁ often grazes zero, so the plasmon can be many eV wide, and another zero could have counted. Its energy hasn't been tested against measurement.", "The remaining notes are on the crystal's structure and ground state.", "r²SCAN puts grey tin, the reference for Sn, about 0.1 eV per atom too far below white tin, the metal (against the real difference in Mehl et al., arXiv:2010.07168). So a metal's formation energy can be about 0.1 eV too high for each Sn atom, as our fit to measured intermetallics also finds, with a wide scatter. That changes its energy above the hull only where elemental Sn is a competing phase."], "values": {"unscreened_plasma_energy_of_free_electrons_eV": 4.42, "least_unscreened_plasma_energy_over_polarisations_eV": 3.64, "polarisation_of_plasmon_and_onset": "across c", "lowest_plasmon_eV": 20.43, "interband_onset_eV": null, "reflectance_percent": {"450 nm": 47, "550 nm": 50, "633 nm": 51, "650 nm": 51}, "permittivity_at_633_nm": {"ε1": 4.4, "ε2": 20}, "interband_ε2": {"0.5 eV": 31, "0.75 eV": 42, "1 eV": 27, "1.25 eV": 23, "1.5 eV": 23, "2 eV": 19, "3 eV": 15, "5 eV": 14}, "colour_CIELAB": {"L*": 76, "a*": 0, "b*": 3, "C*": 3}, "sunlight_absorbed_by_an_opaque_piece_percent": 46, "daylight_through_a_10_nm_film_percent": 23, "width_of_hyperbolic_range_eV": 0.0, "absorption_of_a_small_sphere_in_water_um2_per_um3": {"400 to 700 nm": 13, "700 to 1350 nm": 5.3}, "mean_interband_ε2_from_800_to_2500_nm": 30}, "structure": {"cell": {"a": 3.276, "c": 19.1}, "sites": [["Ta", "2a", 0, 0, 0], ["Ta", "4f", "1/3", "2/3", 0.1309], ["Sn", "2b", 0, 0, 0.25], ["B", "4f", "1/3", "2/3", 0.5697]], "relaxed_in": "r²SCAN", "starting_structure": "a calculated one from the Open Quantum Materials Database"}, "ground_state": {"method": "r²SCAN", "program": "dft", "energy_above_hull_meV_per_atom": 79, "magnetic_order": "none"}, "notes_on_the_results": {"notes": ["The free electrons' plasma energy is 4.42 eV (4.8 across c and 3.6 along c). The plasmon is given for light polarised across c, where the crystal conducts best. That polarisation's ε₁ first rises through zero at 1.19 eV, but with an ε₂ of 23 that is too damped to count as a plasmon. The lowest zero that is sharp, or has little loss, is the plasmon at 20.43 eV.", "Up to 8 eV, the mean ε₂ of the transitions between bands has a local peak of 41 at 0.7 eV. For light polarised across c, the ε₂ of the transitions between bands is already over 1 at 0.3 eV, the lowest energy that is looked at, so no onset is given. A clear window, in which it stays under 1 just above the plasmon, is looked for only where the plasmon lies under 5 eV.", "The absorption of a small sphere of it in water has no strong, clear peak between 0.5 and 5 eV, but rises to 37 μm² per μm³ by 5 eV. The sphere's plasmon needs ε₁ near −3.5 and a small ε₂.", "From 4.26 eV to 5.05 eV, ε₁ is negative for one polarisation and positive for another, and that is the widest of several such stretches. But to count as hyperbolic it has to be larger in size than ε₂ in both, and no such range is 0.05 eV wide. Within that stretch it comes nearest at 4.76 eV, where ε is −1.7 + 13i across c and 2.5 + 14i along c."]}, "run_times": {"this_property": ["r²SCAN single point with independent-particle optics (12 atoms, 507 k-points, 145 bands, k·p interpolation between the k-points): 69 s on 4 vCPUs (AMD EPYC)."]}}